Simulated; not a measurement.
{"formula": "Mg3Cu8In", "space_group": "P3m1", "property": "Bader charges", "method": {"name": "r²SCAN, with Bader's analysis of the density", "program": "our DFT code", "known_error": "In our tests on over 100 crystals, our DFT code's and VASP's mean charges of an element differed by 0.01 e in the median, and by about 0.3 e at most, in perchlorates, where our DFT code's match a calculation with all the electrons."}, "notes": ["Sites are numbered by element in the order of the structure's list, and are given only where an element's atoms differ by 0.05 e or more.", "A Bader charge is not an oxidation state: in a salt it's usually smaller, and in an alloy it also counts how the atoms share the space.", "Our own script averages the atoms' charges, and gives any maximum of the density on a bond between two like atoms of a non-metal or metalloid to those atoms.", "Electrons between the atoms, as in an electride, count as an atom's unless the density has a maximum there."], "values": {"mean_charges_e": {"Mg": 1.58, "Cu": -0.6, "In": 0.04}, "charges_of_unlike_sites_e": {"Cu1": -0.69, "Cu2": -0.4, "Cu3": -0.67, "Cu4": -0.56}, "mean_basin_volumes_Å3": {"Mg": 6.0, "Cu": 16.4, "In": 20.3}}, "structure": {"cell": {"a": 4.94, "c": 8.01}, "sites": [["Mg", "1a", 0, 0, 0], ["Mg", "1a", 0, 0, 0.3775], ["Mg", "1b", "1/3", "2/3", 0.5012], ["Cu", "1c", "2/3", "1/3", 0.4356], ["Cu", "1c", "2/3", "1/3", 0.9392], ["Cu", "3d", 0.4975, 0.5025, 0.1893], ["Cu", "3d", 0.8355, 0.1645, 0.686], ["In", "1b", "1/3", "2/3", 0.8756]], "relaxed_in": "r²SCAN", "starting_structure": "a calculated one from the Alexandria database"}, "ground_state": {"method": "r²SCAN", "program": "our DFT code", "energy_above_hull_meV_per_atom": 3, "magnetic_order": "none"}, "run_times": {"this_property": ["Our DFT code, r²SCAN single point with Bader charges (12 atoms, 700 k-points): 76 s on 4 vCPUs (Intel Xeon)."]}}